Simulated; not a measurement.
{"material": "amorphous SiO₂/largely crystalline HfO₂ with an oxide layer of 75% Tc and 25% Be", "family": "dipole layers between amorphous silica and largely crystalline hafnia", "design": {"dopant": "Be", "codopant": "Tc", "share": 75}, "added_cations_1e14_per_cm2": {"Be": 1.81, "Tc": 5.44}, "method": "Learned potentials made this structure. NEP89 quenched the two films, and PET-MAD relaxed them, and then, with every mass set to 25 u, melted the middle of the stack at 5000 K, held it at 3200 K for 4.5 ps, cooled it to 1400 K in 9 ps and then to 100 K, and relaxed it. r²SCAN at 500 eV (PAW, Γ point, dipole correction) then relaxed it for up to 12 steps, towards 0.12 eV/Å. Atoms tagged 0 stayed where the potentials put them, and those tagged 2 moved as one body. The undoped stacks' and crystalline oxides' values were calculated beforehand in the DFT code, with the same PAW files. A threshold shift is the vacuum step of a blank, which is the same stack with a layer of HfO₂, less this stack's. In trials with Tc alone, no chain of bonds joined the silica to the hafnia in 8 of 11 cells. The shift of such a cell is that of two separate faces with the oxide between them, and not of a bonded gate stack.", "check_against_measurements": "This method missed its check: for six elements, differences between mean shifts were 0.32 V off, where 0.25 was allowed and predicting no change gives 0.44. That supports a large change's direction, and not its size. The other quantities are unchecked. No measured shift was compared for Be. No measured shift was compared for Tc.", "limits": "There is no silicon channel, gate metal or fixed charge, and the layer was put at the interface by hand. The potentials have no explicit long-range electrostatics. PET-MAD's energies favour large dipoles more than r²SCAN's do, so it probably exaggerates differences between layers. The slab's free faces can set its gap. The melt's height is fixed by an assumed volume for each oxide, which the added thickness mostly repeats.", "note": "This is one small glass. Its step scatters from glass to glass by 0.6 to 1.2 V, depending on the layer, so only the mean of many is a prediction. A state's shares are as the DFT code divides it among the atoms, and another division would give other shares.", "zero_of_the_shifts": "The blank only adds HfO₂ to HfO₂, which should shift nothing, yet its vacuum step lies 0.26 ± 0.05 V from that of the stack with no layer, for an unknown cause. So the zero of these shifts is unsure by about that much, and those from the blank were mostly more negative than the measured ones.", "r2SCAN": {"vacuum_step_hafnia_less_silica_eV": -1.743, "slab_gap_eV": 1.824, "highest_filled_state_shares": {"O": 0.95, "Si": 0.03, "Hf": 0.0, "Tc": 0.0, "Be": 0.02}, "lowest_empty_state_shares": {"O": 0.48, "Si": 0.0, "Hf": 0.02, "Tc": 0.49, "Be": 0.01}, "threshold_shift_V": -0.048, "largest_force_left_eV_per_angstrom": 0.624, "dopants": {"Be": {"effective_coordination_number": 3.35, "oxygen_bond_angstrom": 1.589, "share_of_its_oxygens_on_Si": 0.33, "share_of_its_oxygens_on_Hf": 0.0}, "Tc": {"effective_coordination_number": 3.89, "oxygen_bond_angstrom": 1.715, "share_of_its_oxygens_on_Si": 0.0, "share_of_its_oxygens_on_Hf": 0.33}}, "Si_O_Si_bridges": 47, "oxygens_on_one_Si": 2, "O_O_bonds": 0}, "structure_from_the_learned_potentials": {"cell_angstrom": [10.5, 10.5, 31.0], "elements": "O O Si O Si O Si O O O O Si O Si O O Si O O O O O O Si O O O O Si O O O Si Si Si O O Si O O Si O Si O O Si Si O O Si O Si Si O Si Si O O O O O O O O O O O Si O O Si Si Hf O O Hf O Hf Hf O O O O O O Hf O Hf O O O O O Hf Hf O Hf Hf O O Hf Hf O O Hf Hf Hf O O Hf O Hf O O O O O O Hf Hf O O O Hf O Hf O O O O O O O O O O O O Hf O O O Hf Hf O O Tc O Be O O O Tc O O Be O O Tc Tc Tc O Tc O O O O O O O O O O O O", "tags": "1110001100010010101011111100111101111010010011000101000010111001101101012222221122122222112122221221112112112121112222121212112111211111211211211111111111111111111111111111111", "positions_angstrom": [[6.992, 2.756, 10.194], [3.655, 6.246, 9.292], [0.595, 6.297, 10.828], [10.055, 2.446, 8.841], [4.059, 4.326, 5.891], [10.076, 6.903, 7.682], [3.354, 6.765, 12.158], [7.999, 1.475, 12.229], [9.13, 8.247, 5.804], [6.52, 6.773, 7.645], [8.006, 0.011, 5.736], [3.972, 7.834, 9.638], [5.602, 4.932, 5.825], [1.937, 6.441, 5.583], [1.157, 7.293, 9.636], [5.473, 0.71, 6.473], [6.319, 5.529, 11.778], [7.048, 4.171, 7.877], [7.269, 6.816, 12.138], [9.766, 10.467, 7.589], [8.929, 0.383, 10.024], [5.557, 8.001, 9.718], [3.477, 9.128, 8.764], [3.159, 0.226, 9.093], [4.727, 3.793, 9.449], [9.855, 7.072, 11.523], [3.003, 5.303, 5.045], [2.064, 6.485, 7.208], [8.945, 0.255, 11.628], [6.788, 4.079, 12.427], [2.047, 3.903, 9.285], [4.713, 5.831, 12.073], [3.913, 1.186, 6.317], [8.373, 7.74, 11.33], [6.351, 3.981, 9.353], [4.668, 9.945, 12.697], [1.897, 6.051, 11.828], [9.46, 9.825, 6.099], [6.595, 5.355, 10.182], [7.665, 1.368, 7.93], [1.809, 9.397, 5.84], [8.064, 7.835, 9.718], [6.841, 5.403, 6.822], [6.835, 9.361, 7.849], [8.391, 9.253, 11.966], [0.553, 3.433, 9.787], [6.793, 7.977, 8.704], [0.389, 10.054, 5.315], [3.007, 0.001, 5.608], [4.275, 0.72, 11.835], [3.948, 2.685, 5.598], [3.447, 4.654, 8.931], [1.074, 7.456, 8.043], [0.328, 6.162, 5.278], [9.141, 1.09, 8.605], [9.542, 6.713, 6.156], [2.692, 1.064, 12.182], [3.537, 4.511, 7.371], [4.303, 0.6, 10.192], [5.345, 1.91, 12.167], [10.458, 4.897, 10.233], [3.166, 1.264, 7.763], [1.465, 8.93, 7.403], [0.788, 2.562, 11.119], [3.405, 8.009, 11.124], [2.218, 7.992, 5.078], [0.048, 0.303, 12.047], [6.8, 2.536, 11.81], [8.254, 5.712, 6.042], [1.714, 0.407, 9.854], [6.946, 0.243, 6.979], [1.32, 1.049, 11.324], [9.799, 8.664, 25.518], [2.795, 2.167, 23.949], [8.044, 4.571, 25.945], [8.047, 0.757, 24.43], [9.793, 2.169, 23.946], [4.546, 0.757, 24.433], [9.885, 7.722, 18.596], [7.93, 8.734, 21.7], [2.795, 7.415, 23.933], [1.047, 9.809, 25.95], [8.171, 0.927, 22.319], [8.05, 9.813, 25.951], [9.797, 4.888, 24.13], [6.297, 8.666, 25.522], [6.295, 10.142, 24.14], [1.048, 6.002, 24.413], [6.088, 5.068, 17.381], [6.566, 0.983, 20.282], [4.543, 9.812, 25.955], [9.938, 9.026, 20.081], [9.802, 7.415, 23.93], [2.797, 3.42, 25.531], [6.296, 3.424, 25.526], [8.044, 2.127, 25.902], [2.941, 2.318, 21.914], [9.795, 3.421, 25.528], [9.798, 10.142, 24.134], [5.084, 9.506, 18.37], [6.474, 2.325, 21.725], [8.298, 4.867, 20.746], [4.548, 2.125, 25.906], [4.583, 8.645, 21.333], [6.258, 7.545, 21.85], [1.047, 0.756, 24.428], [9.864, 2.247, 21.785], [0.893, 6.534, 18.602], [1.047, 7.366, 25.888], [10.004, 7.901, 21.852], [1.047, 4.565, 25.946], [1.183, 5.462, 20.318], [2.552, 8.913, 19.773], [8.471, 4.325, 18.628], [6.297, 4.888, 24.125], [8.05, 7.373, 25.884], [6.292, 2.168, 23.946], [2.798, 4.885, 24.132], [4.127, 7.835, 19.392], [8.047, 6.006, 24.411], [2.546, 3.996, 20.88], [4.548, 4.569, 25.946], [7.862, 6.158, 22.248], [2.796, 8.664, 25.521], [4.188, 0.722, 22.282], [8.233, 10.396, 20.477], [1.042, 2.122, 25.903], [4.795, 6.041, 22.315], [2.75, 1.041, 20.154], [10.125, 9.045, 17.007], [6.299, 7.418, 23.932], [2.354, 6.374, 15.571], [0.875, 6.325, 22.07], [2.907, 3.238, 16.551], [10.25, 7.956, 14.427], [5.844, 6.69, 20.04], [4.55, 7.372, 25.884], [1.078, 9.046, 22.208], [4.603, 4.91, 20.739], [2.797, 10.14, 24.137], [10.248, 4.012, 20.785], [4.7, 3.292, 22.034], [4.547, 6.004, 24.411], [2.804, 9.697, 21.541], [3.198, 6.129, 19.844], [5.068, 6.279, 15.102], [7.761, 5.149, 17.266], [8.263, 4.48, 15.817], [3.037, 10.433, 15.737], [2.602, 3.641, 13.817], [6.67, 8.876, 16.128], [1.547, 9.989, 15.228], [2.826, 1.858, 18.531], [9.482, 6.517, 20.251], [4.165, 2.88, 18.797], [4.065, 9.043, 13.684], [3.425, 7.607, 13.555], [5.128, 3.48, 14.875], [6.538, 9.868, 17.475], [10.419, 9.373, 15.303], [3.794, 7.219, 15.638], [8.167, 3.403, 22.102], [3.557, 2.902, 14.992], [8.36, 6.812, 17.464], [9.567, 1.281, 20.146], [6.56, 0.968, 16.981], [3.555, 1.134, 14.866], [1.368, 2.686, 18.494], [4.083, 7.35, 17.366], [1.151, 1.332, 22.279], [7.875, 9.461, 18.571], [9.322, 0.008, 14.74], [6.442, 4.027, 20.408], [2.947, 0.576, 17.325], [3.935, 9.109, 15.319]]}, "structure_after_r2SCAN": {"cell_angstrom": [10.5, 10.5, 31.0], "elements": "O O Si O Si O Si O O O O Si O Si O O Si O O O O O O Si O O O O Si O O O Si Si Si O O Si O O Si O Si O O Si Si O O Si O Si Si O Si Si O O O O O O O O O O O Si O O Si Si Hf O O Hf O Hf Hf O O O O O O Hf O Hf O O O O O Hf Hf O Hf Hf O O Hf Hf O O Hf Hf Hf O O Hf O Hf O O O O O O Hf Hf O O O Hf O Hf O O O O O O O O O O O O Hf O O O Hf Hf O O Tc O Be O O O Tc O O Be O O Tc Tc Tc O Tc O O O O O O O O O O O O", "tags": "1110001100010010101011111100111101111010010011000101000010111001101101012222221122122222112122221221112112112121112222121212112111211111211211211111111111111111111111111111111", "positions_angstrom": [[6.956, 2.742, 10.197], [3.643, 6.254, 9.292], [0.589, 6.302, 10.824], [10.055, 2.446, 8.841], [4.059, 4.326, 5.891], [10.076, 6.903, 7.682], [3.347, 6.736, 12.167], [7.985, 1.471, 12.224], [9.13, 8.247, 5.804], [6.52, 6.773, 7.645], [8.006, 0.011, 5.736], [3.965, 7.84, 9.656], [5.602, 4.932, 5.825], [1.937, 6.441, 5.583], [1.158, 7.296, 9.637], [5.473, 0.71, 6.473], [6.324, 5.53, 11.768], [7.048, 4.171, 7.877], [7.283, 6.807, 12.135], [9.766, 10.467, 7.589], [8.93, 0.38, 10.02], [5.551, 8.004, 9.715], [3.458, 9.147, 8.806], [3.143, 0.247, 9.114], [4.718, 3.804, 9.45], [9.861, 7.086, 11.531], [3.003, 5.303, 5.045], [2.064, 6.485, 7.208], [8.933, 0.258, 11.621], [6.766, 4.072, 12.417], [2.038, 3.911, 9.28], [4.728, 5.843, 12.074], [3.913, 1.186, 6.317], [8.377, 7.743, 11.329], [6.341, 3.98, 9.35], [4.565, 9.919, 12.718], [1.89, 6.028, 11.821], [9.46, 9.825, 6.099], [6.602, 5.35, 10.176], [7.665, 1.368, 7.93], [1.809, 9.397, 5.84], [8.062, 7.835, 9.72], [6.841, 5.403, 6.822], [6.835, 9.361, 7.849], [8.388, 9.256, 11.968], [0.543, 3.447, 9.781], [6.793, 7.977, 8.704], [0.389, 10.054, 5.315], [3.007, 0.001, 5.608], [4.229, 0.726, 11.875], [3.948, 2.685, 5.598], [3.439, 4.663, 8.929], [1.074, 7.456, 8.043], [0.328, 6.162, 5.278], [9.141, 1.09, 8.605], [9.542, 6.713, 6.156], [2.656, 1.109, 12.23], [3.537, 4.511, 7.371], [4.269, 0.629, 10.23], [5.338, 1.885, 12.214], [10.446, 4.91, 10.224], [3.166, 1.264, 7.763], [1.465, 8.93, 7.403], [0.777, 2.597, 11.127], [3.406, 7.992, 11.15], [2.218, 7.992, 5.078], [0.021, 0.345, 12.068], [6.778, 2.525, 11.812], [8.254, 5.712, 6.042], [1.7, 0.439, 9.878], [6.946, 0.243, 6.979], [1.299, 1.083, 11.345], [10.017, 8.251, 25.578], [3.013, 1.754, 24.009], [8.262, 4.158, 26.005], [8.265, 0.344, 24.49], [10.011, 1.756, 24.006], [4.764, 0.344, 24.493], [10.302, 7.433, 18.613], [8.068, 8.362, 21.704], [3.013, 7.002, 23.993], [1.265, 9.396, 26.01], [8.414, 0.532, 22.362], [8.268, 9.4, 26.011], [10.015, 4.474, 24.19], [6.515, 8.252, 25.582], [6.513, 9.728, 24.201], [1.266, 5.589, 24.473], [6.369, 5.196, 17.276], [6.811, 0.66, 20.321], [4.761, 9.399, 26.016], [10.112, 8.63, 20.161], [10.02, 7.002, 23.99], [3.015, 3.007, 25.591], [6.514, 3.01, 25.586], [8.262, 1.714, 25.962], [3.18, 1.935, 21.972], [10.013, 3.008, 25.588], [10.016, 9.728, 24.194], [5.448, 9.108, 18.67], [6.747, 1.977, 21.776], [8.582, 4.486, 20.784], [4.766, 1.712, 25.966], [4.71, 8.185, 21.54], [6.43, 7.146, 21.902], [1.265, 0.343, 24.488], [10.115, 1.828, 21.832], [1.237, 6.198, 18.672], [1.265, 6.953, 25.949], [10.107, 7.424, 21.901], [1.265, 4.152, 26.006], [1.409, 5.068, 20.386], [2.733, 8.705, 19.981], [8.603, 4.133, 18.612], [6.515, 4.475, 24.185], [8.268, 6.96, 25.944], [6.51, 1.754, 24.006], [3.016, 4.472, 24.192], [4.238, 7.544, 19.532], [8.265, 5.592, 24.471], [2.76, 3.652, 21.022], [4.766, 4.156, 26.007], [8.188, 5.812, 22.282], [3.014, 8.25, 25.581], [4.348, 0.295, 22.339], [8.447, 10.022, 20.502], [1.26, 1.709, 25.963], [5.051, 5.597, 22.384], [3.073, 0.989, 20.047], [10.807, 8.762, 17.077], [6.517, 7.005, 23.992], [1.986, 6.595, 15.687], [1.04, 5.875, 22.149], [3.511, 3.306, 16.598], [10.82, 8.646, 14.297], [5.997, 6.363, 20.084], [4.768, 6.959, 25.944], [1.182, 8.558, 22.364], [4.835, 4.527, 20.753], [3.015, 9.727, 24.197], [10.491, 3.577, 20.793], [4.945, 2.865, 22.029], [4.765, 5.591, 24.472], [2.94, 9.223, 21.851], [3.403, 5.802, 19.968], [4.633, 6.095, 15.296], [8.041, 5.049, 17.242], [8.523, 4.342, 15.812], [3.225, 10.655, 15.776], [3.42, 3.832, 13.861], [6.647, 8.614, 16.208], [1.59, 10.793, 15.574], [3.217, 1.935, 18.56], [9.77, 6.118, 20.223], [4.527, 2.985, 18.951], [3.93, 9.021, 13.694], [3.373, 7.548, 13.591], [5.855, 3.296, 15.077], [6.687, 9.617, 17.553], [10.726, 9.704, 15.578], [3.514, 7.255, 15.728], [8.453, 3.023, 22.158], [4.208, 2.956, 15.062], [8.772, 6.66, 17.44], [9.828, 0.868, 20.203], [6.414, 0.698, 17.066], [3.972, 1.208, 14.875], [1.753, 2.746, 18.425], [3.812, 7.458, 17.444], [1.42, 0.836, 22.306], [8.203, 9.396, 18.43], [9.268, 0.048, 15.49], [6.726, 3.702, 20.505], [3.459, 0.682, 17.363], [3.693, 9.141, 15.309]]}, "run_times": ["melt and quench of 2 cells with the learned potential PET-MAD, 64 runs (175 atoms): 2,237 to 7,540 s each on 4 vCPUs (AMD EPYC, Intel Xeon).", "r²SCAN relaxation, 126 runs (175 atoms): 213 to 1,659 s each on 16 vCPUs (AMD EPYC, Intel Xeon).", "HSE06 single point, 3 runs (175 atoms): 982 to 1,616 s each on 16 vCPUs (AMD EPYC, Intel Xeon)."]}